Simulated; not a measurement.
{"step": "SiF2I* → SiFI* + F*", "face": "tetragonal MoSi₂(112)", "about": "Part of a network of reactions for the thermal atomic layer deposition of MoSi2 on itself. The slab was cut from the crystal at rev-vdW-DF2's lattice (a = 3.215, c = 7.867 Å), and is 8.3 Å thick, with its lowest 57% of atoms held and Si outermost. In rev-vdW-DF2 it had the lowest surface energy of 19 endings of 9 low-index faces that aren't polar, each in its smallest cell, at chemical potentials midway between those of the film's equilibria with its two neighbouring solids. In rev-vdW-DF2's tests of this slab with Cl, CO and an adatom, a finer k-mesh than the energies' moved an energy of adsorption by up to 0.02 eV (1.8%), a wider cell (where the site was the same) by 0.03 eV (2.3%), and more held layers by 0.09 eV (7.4%), where the percentages are of those energies' mean size. Its outer atoms shift off their symmetric places, in patterns that lie within 0.02 eV a cell of one another. The film is taken to be this form of the crystal, though it may grow in another, or be amorphous.", "method": "Plane-wave PAW DFT in our DFT code. rev-vdW-DF2 made the structures and vibrations, from starts that learned potentials proposed, and r²SCAN+rVV10, optB88-vdW and RPBE are single points on those structures. optB88-vdW is close kin to rev-vdW-DF2, so their agreement shows little, and RPBE has no dispersion, so it binds large fragments too weakly. A star marks what is adsorbed. Each fragment is alone in its cell on a clean face, where a film that grows is crowded and rough. Energies are electronic, with no zero-point energy unless they say so. The slab is Mo24Si60, with its lowest 48 atoms held, in a cell of 1.24 nm² by 25 Å, with a dipole correction. Its k-mesh is 2×2 shifted for structures and 3×3 for energies, which are extrapolated from a Gaussian smearing of 0.2 eV. Each energy had a search for lower electronic states. rev-vdW-DF2's also tested for a magnet, and the other methods have spin only where it found one. Wavenumbers are with the slab held still, so by the reduced mass the stretch of a bond to one of its atoms is too low, by up to about half where that atom is much the lighter. Reactants and products are each at their lowest found, and apart, from runs that aren't among those timed here. Atoms count as bonded within 1.22 times the sum of their covalent radii plus 0.1 Å, and hollows of different stacking aren't told apart.", "search": "The learned potential PET-MAD began 18 scans and 40 guesses with the bonds half made, and refined the lowest, which it also tried at 24 other places. Another learned potential climbed from 32 copies of the lowest tops. DFT tried 1 of the lowest paths, and a lower one may exist. Moves between sites and conformers are taken to be faster than the step. One calculator jumped between all these structures, which is the likely cause of any warning on its trajectory's energy.", "known_errors": ["Against 15 barriers of small molecules on Ru, Rh, Ir and NiAl, derived from measurements (three are those of functionals that match molecular beams, one of them RPBE), the mean absolute error was 0.41 eV (46% of the mean size) in rev-vdW-DF2, 0.50 (55%) in r²SCAN+rVV10, 0.35 (39%) in optB88-vdW and 0.16 (18%) in RPBE. On average rev-vdW-DF2 put the 7 from the gas 0.56 eV (77%) too low, the 5 splittings on the surface 0.29 eV (31%) too low and the 3 recombinations 0.28 eV (22%) too high. In rev-vdW-DF2, 29 differences between them of over 0.2 eV (0.87 on average) were 58% off, and 86% had the right sign. So rev-vdW-DF2 missed our pass mark (0.2 eV and 25%, with differences under 50% off and 85% right in sign). RPBE met it. Trends between faces are barely tested. No measured case had a halogen, a precursor or a large ligand, or was on Mo or a silicide.", "A random 162 steps were searched again on PET-MAD alone, about three times as hard and from another seed. In rev-vdW-DF2 its top was over 0.1 eV lower (about 14% of a typical barrier) in 24, and that much higher in 11. Only 10 of the lower ones were converged saddles that lead to the products, and those were at most 0.5 eV lower.", "As a test of the program alone, VASP made r²SCAN+rVV10 single points on the same structures for 1099 steps of smaller fragments without spin. Its barriers differed from our DFT code's by a mean 0.004 eV (0.6% of their mean size), and by at most 0.03."], "outcome": "On the lowest proposed path DFT couldn't converge this step's saddle, so the barrier is only an estimate, which may be too high or too low. The top is no stationary point: DFT relaxed it with its reacting coordinates held where PET-MAD's path was highest, and with springs on any other bond within the adsorbate that was about to part. ", "reaction_energy_eV": {"rev-vdW-DF2": -0.18, "r²SCAN+rVV10": -0.22, "optB88-vdW": -0.12, "RPBE": -0.04, "range": "0.18 eV, 129% of their mean size (0.10 eV without RPBE)", "signs": "agree"}, "in_rev-vdW-DF2": {"apart": {"SiF2I*": "Si to 1 Si", "F*": "F to 1 Si", "SiFI*": "Si to 1 Mo and 1 Si"}, "at_the_top": {"bonds_to_the_slab_Å": {"Si2–Mo(s)": [2.41], "Si2–Si(s)": [2.67, 2.79], "F3–Si(s)": [1.76]}, "own_bonds_Å": {"F1–Si2": 1.61, "Si2–F3": 2.09, "Si2–I4": 2.52}, "bader_charge_e": -0.7, "bader_charges_e": {"F1": -0.86, "Si2": 1.44, "F3": -0.88, "I4": -0.4}, "work_function_eV": {"clean": 4.58, "with_it": 4.63}, "d_band_centre_of_the_bonded_atoms_when_clean_eV": -0.28, "largest_move_of_a_slab_atom_Å": 0.38, "wavenumbers_cm-1": "74i 25 34 79 104 172 191 198 275 385 471 824", "structure_Å": "F1 0.00 0.00 2.08; Si2 1.28 -0.55 1.27; F3 0.59 -2.47 1.73; I4 3.07 -0.17 3.00; Mo(s) 1.76 -0.85 -1.07; Si(s) 0.96 1.59 -0.50; Si(s) 0.45 -2.75 0.00"}}, "run_times": ["a search for a fragment's poses with the learned potential PET-MAD (88 atoms): 473 s on 16 vCPUs (Intel Xeon).", "a search for a step's saddles with the learned potential PET-MAD (88 atoms): 935 s on 16 vCPUs (AMD EPYC).", "rev-vdW-DF2 search for a saddle and its ends in our DFT code, with the learned potential PET-MAD choosing the steps, 2 runs (88 atoms): 506 to 686 s each on 16 vCPUs (AMD EPYC, Intel Xeon).", "rev-vdW-DF2 relaxation of a slab in our DFT code (84 atoms): 23 s on 16 vCPUs (AMD EPYC).", "rev-vdW-DF2 single point on a slab in our DFT code, with a search for lower electronic states, 3 runs (84 to 88 atoms): 16 to 285 s each on 16 vCPUs (AMD EPYC).", "r²SCAN+rVV10 single point on a slab in our DFT code, with a search for lower electronic states, 2 runs (84 to 88 atoms): 92 to 94 s each on 16 vCPUs (AMD EPYC).", "optB88-vdW single point on a slab in our DFT code, with a search for lower electronic states, 2 runs (84 to 88 atoms): 29 to 35 s each on 16 vCPUs (AMD EPYC).", "RPBE single point on a slab in our DFT code, with a search for lower electronic states, 2 runs (84 to 88 atoms): 34 to 41 s each on 16 vCPUs (AMD EPYC).", "searches for saddles and their ends with a learned potential, and not DFT (88 atoms): 17 s on one shared H100.", "rev-vdW-DF2 force constants of an adsorbate by finite differences in our DFT code (88 atoms): 180 s on 16 vCPUs (AMD EPYC)."]}